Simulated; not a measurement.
{"formula": "CsTl2MoBr8", "space_group": "P2/m", "property": "magnetic ground state among collinear orders", "method": {"name": "r²SCAN+U+rVV10 (U = 2.7 eV on Mo)", "program": "dft", "known_error": "On oxides and halides with a U in our tests, it told rightly whether a magnet has a net moment or is an antiferromagnet in 158 of 184, missed measured ordered moments by 0.3 μB on average, and gave an order to 10 of 11 that really have none. Its competing phases and elements may have used any of our builds. Put on one zero, their energies agreed within 0.13 meV per atom in nine of ten, but about one magnetic run in fifty ended in another state."}, "notes": ["The moments are spins alone, and a site's is that within a sphere whose radius is about 0.4 of its atom's shortest bond. That holds only a third to three quarters of a 4d or 5d ion's spin.", "A label such as Br2 counts that element's sites, in the structure's order.", "The values with spin–orbit coupling rest on a further run, with no atom moved and the spins started along c. All the others leave it out."], "caution": "Some of these results are doubtful; see the notes after them.", "structure": {"cell": {"a": 6.355, "b": 9.544, "c": 7.151, "beta": 112.5}, "sites": [["Cs", "1a", 0, 0, 0], ["Tl", "2k", 0, 0.2483, 0.5], ["Mo", "1b", 0, 0.5, 0], ["Br", "2m", 0.3018, 0, 0.6691], ["Br", "2n", 0.2409, 0.5, 0.7789], ["Br", "4o", 0.2618, 0.3104, 0.238]], "relaxed_in": "r²SCAN+U+rVV10 (U = 2.7 eV on Mo)", "starting_structure": "a calculated one from the Alexandria database"}, "values": {"magnetic_order": "antiferromagnetic", "kind_of_order_is_decided_in_this_method": false, "net_moment_μB_per_formula_unit": 0.0, "site_moments_μB": {"Tl": [0.17, -0.17], "Mo": [2.14, -2.14], "Br2": [0.1, -0.1], "Br3": [0.08, -0.08]}, "with_spin_orbit": {"sizes_of_spin_moments_μB": {"Tl": 0.17, "Mo": 2.14}}, "without_it_on_the_same_k_points": {"sizes_of_spin_moments_μB": {"Tl": 0.17, "Mo": 2.14}}, "list_of_orders": [{"order": "the ground state's order (spins opposed in none of the Mo–Mo pairs at 6.37 Å, none at 7.12 Å and all at 9.51 Å)", "energy_meV_per_magnetic_atom": -30}, {"order": "spins opposed in all of the Mo–Mo pairs at 6.37 Å, none at 7.12 Å and all at 9.51 Å", "energy_meV_per_magnetic_atom": -29}, {"order": "parallel spins", "energy_meV_per_magnetic_atom": 0}, {"order": "spins opposed in all of the Mo–Mo pairs at 6.37 Å, none at 7.12 Å and none at 9.51 Å", "energy_meV_per_magnetic_atom": 0.4}]}, "ground_state": {"method": "r²SCAN+U+rVV10", "program": "dft", "energy_above_hull_meV_per_atom": 90}, "notes_on_the_results": {"notes": ["Its opposed spins lie so far apart that its lead over parallel ones probably comes from another filling of the orbitals, and not from their coupling, so the kind of order isn't decided.", "By their coarse meshes of k-points, the list's energies can be several meV off.", "Spins are parallel out to 7.53 Å, and opposed in all of the Mo–Mo pairs at 9.54 Å and in none at 11.24 Å. The spins form alternating (010) layers, 9.5 Å apart. With its spins parallel, the net moment is 1.35 μB per formula unit, which counts the spin outside the spheres too.", "This is the lowest state found from 13 collinear starts. The list's distances and energies, per Mo, are from rougher runs with fewer k-points, on the structure relaxed from parallel spins. With the two compared states relaxed and with the full k-points, this state lies 40 meV per Mo below parallel spins. The list leaves out further states, from +98 up.", "The electrons with a U may settle in several states, and this is the lowest that a search found in this cell.", "The gap in r²SCAN+U+rVV10 may be too narrow, but a U on Mo or W can also open a gap in a crystal that is really a metal."]}}